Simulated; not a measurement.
{"formula": "Li2EuGeSeS3", "space_group": "Cm", "property": "Mössbauer parameters", "of": {"nucleus": "151Eu"}, "method": {"name": "r²SCAN", "program": "dft", "known_error": "In our tests its isomer shifts missed 26 measured ones by 1.3 mm/s on average, of a range of 14."}, "notes": ["The parameters are for atoms at rest. Velocities are for the γ ray of 21.54 keV. The coupling is eQVzz, for the ground level's tabulated quadrupole moment Q of +903 mb (Stone, IAEA, INDC(NDS)-0833, 2021).", "The isomer shift is against EuF₃, from the density at the nucleus by a straight line that is fitted to the measured shifts of 26 sites. It spreads the shifts of Eu(II) about half as widely again as they are measured. For Eu(III) it has held only in oxides and a fluoride. Beside Cl and Br, r²SCAN left that ion partly divalent, and its shift 4 mm/s too low. We haven't compared this nucleus's calculated couplings with measured ones.", "Spin–orbit coupling is left out, which can move the gradients at and beside Eu. In our tests it moved some heavy elements' by next to nothing, and Bi's in Bi₂Se₃ by over half.", "The gradients are those of the magnetic state, whose order, uneven filling of the orbitals or slight distortion can give a site a gradient or an asymmetry that the structure's symmetry forbids.", "The remaining notes are on the crystal's structure and ground state.", "r²SCAN can make the volume of a compound of divalent Eu 5% too small.", "r²SCAN puts europium's filled 4f states too high, so the real gap may be much wider than r²SCAN's.", "r²SCAN can choose the wrong magnetic order, or give one to a crystal that really has none."], "caution": "The crystal's structure or ground state is in some doubt; see the notes after the results.", "values": {"sites": {"Eu": {"isomer_shift_mm_per_s": -13.4, "quadrupole_coupling_mm_per_s": -2.73, "Vzz_1e21_V_per_m2": -2.17, "asymmetry": 0.54, "Vzz_axis": "towards a neighbouring Se"}}}, "structure": {"cell": {"a": 7.789, "b": 9.256, "c": 6.094, "beta": 129.03}, "sites": [["Li", "4b", 0, 0.2418, 0], ["Eu", "2a", 0.4911, 0, 0.5083], ["Ge", "2a", 0.9741, 0, 0.4863], ["Se", "2a", 0.3461, 0, 0.8979], ["S", "2a", 0.9471, 0, 0.1012], ["S", "4b", 0.3159, 0.303, 0.4947]], "relaxed_in": "r²SCAN", "starting_structure": "a calculated one from the Open Quantum Materials Database"}, "ground_state": {"method": "r²SCAN", "program": "dft", "energy_above_hull_meV_per_atom": 4, "magnetic_order": "antiferromagnetic", "kind_of_order_is_decided_in_this_method": false}, "notes_on_the_results": {"notes": ["No hyperfine field is given, since in our tests at Eu and Gd its contact part was 3 to 8 times the whole measured field.", "The remaining notes are on the crystal's structure and ground state.", "The magnetic order is undecided, since the lowest states are too close to rank with confidence."]}, "run_times": {"this_property": ["r²SCAN single point with electric field gradients (16 atoms, 108 k-points, spin-polarised): 34 s on 16 vCPUs (Intel Xeon)."]}}